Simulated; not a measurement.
{"formula": "Li2PdTeO6", "space_group": "R3", "property": "orbital make-up of the electronic states", "method": {"name": "r²SCAN, with Löwdin's projections of the states", "program": "our DFT code", "known_error": "In our tests on 61 crystals, our DFT code and VASP agreed within 0.05 eV on a centre and 1 point on a share nine times in ten, but another choice of orbitals often changes a share by 10 to 60% of itself, and typically moves a centre by 0.1 eV, or by 0.3 for an early metal's d and 0.7 for a metal's p."}, "notes": ["Our DFT code projects the states on free atoms' orbitals, made orthogonal by Löwdin's method, and our own script averages over energy, so counts and shares are approximate.", "A shell's centre is the mean energy of the middle 80% of its filled states, over all its element's atoms, and its marks are the means around their 10% and 90% points. Its count includes its share of the bonds, so a formally empty shell has one too.", "What a shell has below the lowest energy that is counted, as in the 2s bands of N, O and F, is left out, so its count can be short.", "Energies are from the valence-band top, and states are counted down to −12 eV, or −17 for Te 5s. A shell may have gaps between its marks, so its centre is a mean and needn't be a level. Weight in a distant band can pull a mark far out, and the centre too.", "The shares of the highest filled and the lowest empty state are means over any states that are degenerate with them. Those within 0.3 eV can differ, since a flatter band nearby can outweigh that state.", "The rest of the states lies in shells that aren't named, such as most elements' outer s, or in no orbital, as between the atoms. Most metals' empty p shells aren't projected on, so their neighbours' counts and shares take in part of that weight.", "These states are calculated without spin–orbit coupling, which would split Te 5p.", "The remaining notes are on the crystal's structure and ground state.", "In our tests on compounds of Rh, Ir, Pd, Pt or Au with oxygen or a halogen, the gap in r²SCAN was typically 30 to 50% narrower than HSE06's, which may itself be too wide."], "values": {"filled_shells": {"Pd 4d": {"electrons_per_atom": 7.9, "centre_eV": -3.43, "lower_mark_eV": -6.1, "upper_mark_eV": -0.4}, "Te 5s": {"electrons_per_atom": 0.7, "centre_eV": -9.36, "lower_mark_eV": -9.6, "upper_mark_eV": -6.3}, "Te 5p": {"electrons_per_atom": 1.2, "centre_eV": -5.37, "lower_mark_eV": -6.3, "upper_mark_eV": -2.6}, "O 2p": {"electrons_per_atom": 5.0, "centre_eV": -2.64, "lower_mark_eV": -5.8, "upper_mark_eV": -0.6}}, "shares_within_0.3_eV_of_the_valence_band_top_percent": {"O 2p": 70, "Pd 4d": 27, "the rest": 2}, "shares_within_0.3_eV_of_the_conduction_band_bottom_percent": {"O 2p": 47, "Pd 4d": 42, "Te 5p": 2, "the rest": 8}, "shares_of_the_highest_filled_state_percent": {"O 2p": 72, "Pd 4d": 26, "the rest": 2}, "shares_of_the_lowest_empty_state_percent": {"O 2p": 45, "Pd 4d": 43, "Te 5p": 3, "Te 5s": 1, "the rest": 9}}, "structure": {"cell": {"a": 5.124, "c": 14.273}, "sites": [["Li", "3a", 0, 0, 0], ["Li", "3a", 0, 0, 0.2597], ["Pd", "3a", 0, 0, 0.4658], ["Te", "3a", 0, 0, 0.79], ["O", "9b", 0.0013, 0.6385, 0.0517], ["O", "9b", 0.0371, 0.3531, 0.5373]], "relaxed_in": "r²SCAN", "starting_structure": "a calculated one, made by putting other elements into a structure from the Materials Project or the Crystallography Open Database and relaxing it with the learned potential PET-OMat"}, "ground_state": {"method": "r²SCAN", "program": "our DFT code", "energy_above_hull_meV_per_atom": 0, "magnetic_order": "none"}, "run_times": {"this_property": ["Our DFT code, r²SCAN single point with density of states (10 atoms, 6×6×6 k-mesh, 13×13×13 k-mesh for the density of states): 18 s on 16 vCPUs (AMD EPYC)."]}}